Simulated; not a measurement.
{"film": "amorphous Ga–Zn oxide (Ga:Zn = 5:1)", "defect": "an oxygen vacancy", "method": "Plane-wave PAW DFT in VASP 6.6.1, with the potentials In_d, Ga_d_GW, Zn, O and H, at 450 eV, in a periodic amorphous cell of about 72 metal atoms, made self-consistent at the one k-point (¼, ¼, ¼). Each run begins with a rough one in PBEsol, which in a charged cell gives a BRMIX warning, as it starts from neutral atoms. Every run is a single point at a structure that r²SCAN relaxed in our DFT code, in a cell that a learned potential had quenched. A defect's structure is a minimum from a search about one site. It needn't be the lowest there, nor its charge the stable one. The cell has one defect for about 100 O, and a uniform background cancels any charge. Its O are matched to the perfect film's by the least movement, which also names any vacant site, and a distance from the defect is from the nearest of that site and its H. r²SCAN and LAK are meta-GGAs, and HSE06 is a screened hybrid. A quadrupole coupling, as NMR sees it, is C_Q = eQV_zz/h, where V_zz is the largest principal value in size of the electric field gradient at the nucleus, with the atoms at rest and no spin. η is that tensor's asymmetry, from 0 to 1, and near 1 the sign of C_Q means little. Q is 2.85783 for ²H, −25.58 for ¹⁷O, 772 for ¹¹⁵In, 107 for ⁷¹Ga and 122 for ⁶⁷Zn, in mb (Pyykkö, Mol. Phys. 116, 1328, 2018), the last good to 8%. The cores are frozen, so their polarisation is left out. The atoms described are any H, any hydroxyl's O, the nearest metal to any H on metal and, where electrons are trapped, the nearby metal or pair of metals whose spheres gain most s electrons in r²SCAN. Beside an H, those must also match the metals that hold the electrons in our DFT code. If that leaves no O or no metal, the most changed one is added, which is that within 4 Å whose 1s level the defect moves most, up or down. In, Ga and Zn count as bonded to O within 2.65, 2.35 and 2.5 Å, and to H within 2.45, 2.2 and 2.25, and H to O within 1.3.", "film's_making": "The film is modelled by 8 cubic, periodic and stoichiometric cells of 174 atoms, with no surface and no hydrogen of their own. A learned potential cooled each from a melt, at 10 K/ps from 1,900 to 700 K, at no pressure. r²SCAN relaxed the cells to zero pressure, though a cube keeps a shear stress of about 1 GPa, and aged them: it put a vacancy (neutral, and +2) or a proton at each O, or a hydride beside each metal atom, relaxed, undid that and relaxed again, and kept any form that was over 0.04 eV lower with no O–O or metal–metal bond. A wider search can still find lower ones. A sputtered or ALD film isn't made so, and its structure may differ.", "known_errors": "Against PySCF's r²SCAN with all electrons in 11 small molecules, the gradients at In, Ga and Zn were on average 10 to 12% too small with the usual potentials, and 2 to 4% with semicore ones, which free the next s and p shells. With either they were about 4% too small at O, and 3% too large at H. In four cells of amorphous InGaZnO₄, semicore potentials raised In's by 10%, Ga's by 9% and Zn's by 4%. No value here is corrected for that. In five defects' cells with the usual potentials, a cutoff of 600 eV or four k-points moved an element's in r²SCAN by under 1% on average. No larger cell was tried, and no second code has repeated a film.", "lab_check": "Against seven measured couplings of Zn, Ga and O in crystalline oxides and hydroxides, r²SCAN's median miss was 20%, which misses our bar of 15%, LAK's 20% and HSE06's 18%. r²SCAN's were 20 to 26% too small at three Ga, 43% at the one Zn, and up to 17% too large at three O. With semicore potentials, which we tried afterwards, its median miss was 18%. We found none at In or H, or in a film.", "series": "Quadrupole couplings: oxygen vacancies in amorphous Ga–Zn oxide (Ga:Zn = 5:1)", "cell": {"name": "cell 6, site 142", "atoms_with_no_defect": "Ga60 Zn12 O102", "side_Å": 12.78, "film's_density_g/cm³": 5.2}, "charge": "+2", "metals_about_the_vacant_site_in_the_perfect_film": "Ga3", "atoms_within_4_Å_of_the_defect_or_described_below,_by_their_numbers_in_this_cell,_xyz_in_Å": "the vacant site: 0.00 0.00 0.00; Ga 15: 0.39 -1.66 -1.26; Ga 13: -1.28 2.18 -0.49; O 123: 0.84 -2.38 0.56; O 165: -2.50 0.83 -0.22; O 127: 0.78 -0.07 2.61; Ga 4: 1.83 -1.25 1.62; O 154: 2.06 -1.19 -1.58; Ga 8: -0.63 1.05 2.60; O 115: -0.85 2.47 1.34; O 162: 0.06 2.50 -1.62; O 98: -0.81 -0.98 -2.72; O 101: -1.06 -2.76 -1.08; O 82: 3.15 -0.36 0.67; O 132: -2.26 0.15 2.57; O 164: -1.93 -2.52 1.86; Ga 7: -1.05 -3.58 0.56; Ga 52: -3.54 0.88 1.47; Ga 5: -2.21 -2.20 -2.40", "about_this_form": ["The film doesn't go back once this defect is undone, so its changes include a lasting rearrangement."], "nuclei": [{"nucleus": "¹⁷O of atom 123", "is": "the most changed O within 4 Å", "neighbours_(and_how_many_O_each_metal_has)": "Ga at 1.84 Å (4 O), Ga at 2.01 Å (4 O), Zn at 2.05 Å (5 O), Ga at 2.23 Å (5 O)", "from_the_defect_Å": 2.58, "in_the_perfect_film": "Ga at 1.80 Å (4 O), Zn at 1.92 Å (4 O), Ga at 1.93 Å (5 O)", "moved_from_there_Å": 0.6, "in_the_perfect_film_in_r²SCAN": {"C_Q_MHz": 4.91, "η": 0.27}, "C_Q_MHz": {"r²SCAN": 2.42, "LAK": 2.3, "HSE06": 2.52}, "η": {"r²SCAN": 0.77, "LAK": 0.68, "HSE06": 0.82}}, {"nucleus": "⁷¹Ga of atom 7", "is": "the most changed metal within 4 Å", "neighbours": "O at 1.84, 1.89, 1.89, 1.93 and 2.23 Å; nearest metal Ga at 2.86 Å", "from_the_defect_Å": 3.77, "in_the_perfect_film": "O at 1.85, 1.88, 1.93, 1.98 and 1.99 Å; nearest metal Ga at 2.89 Å", "moved_from_there_Å": 0.19, "in_the_perfect_film_in_r²SCAN": {"C_Q_MHz": 7.6, "η": 0.33}, "C_Q_MHz": {"r²SCAN": -14.8, "LAK": -14.9, "HSE06": -15.5}, "η": {"r²SCAN": 0.7, "LAK": 0.7, "HSE06": 0.67}}], "other_atoms_within_4_Å": {"columns": "the atom (and its neighbours), its distance from the defect in Å, C_Q in MHz in the perfect film in r²SCAN, the same here in r²SCAN, LAK and HSE06, and η here in r²SCAN", "rows": ["Ga 15 (4 O) 2.12 -23.6 49.7 49.7 52.0 0.95", "Ga 13 (4 O) 2.58 -23.6 -34.6 -34.7 -36.1 0.58", "O 165 (Ga3) 2.64 6.17 5.04 4.71 5.19 0.44", "O 127 (Ga2Zn, was Ga3) 2.73 4.52 -5.85 -5.44 -6.10 0.73", "Ga 4 (4 O) 2.74 -11.7 8.6 8.7 9.1 0.55", "O 154 (Ga2Zn) 2.85 -7.02 -5.95 -5.69 -6.12 0.46", "Ga 8 (4 O) 2.87 11.4 -16.9 -17.0 -17.6 0.27", "O 115 (Ga3) 2.94 6.28 6.74 6.36 6.94 0.40", "O 162 (Ga3, was Ga2) 2.98 6.36 6.33 5.99 6.44 0.66", "O 98 (Ga3) 3.00 4.50 4.31 4.04 4.46 0.35", "O 101 (Ga3) 3.15 4.64 4.31 3.91 4.56 0.39", "O 82 (Ga3, was Ga2Zn) 3.24 -5.01 6.08 5.67 6.29 0.04", "O 132 (Ga3) 3.42 3.94 6.84 6.47 7.01 0.25", "O 164 (Ga3) 3.68 4.38 5.78 5.47 5.93 0.78", "Ga 52 (4 O) 3.94 14.8 23.6 23.9 24.5 0.34", "Ga 5 (4 O) 3.94 -15.4 15.0 15.0 15.6 0.65"]}, "run_times": ["r²SCAN ground state, with core levels and field gradients, in VASP, 2 runs (173 to 174 atoms): 408 to 715 s each on 16 vCPUs (AMD EPYC, Intel Xeon).", "LAK ground state, with core levels and field gradients, in VASP (173 atoms): 445 s on 16 vCPUs (AMD EPYC).", "HSE06 ground state, with core levels and field gradients, in VASP (173 atoms): 3,923 s on 16 vCPUs (AMD EPYC)."]}